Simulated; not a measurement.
{"formula": "NiRhIr2", "space_group": "Pmm2", "property": "magnetic ground state among collinear orders", "method": {"name": "r²SCAN", "program": "dft", "known_error": "On metals of V to Ni other than oxides and halides in our tests, it told rightly whether a magnet has a net moment or is an antiferromagnet in 82 of 96, made strong magnets' net moments 14% too large on average, and gave moments to 13 of 22 that have no magnetic order. Its competing phases and elements may have used any of our builds. Put on one zero, their energies agreed within 0.13 meV per atom in nine of ten, but about one magnetic run in fifty ended in another state."}, "notes": ["The moments are spins alone, and a site's is that within a sphere whose radius is about 0.4 of its atom's shortest bond.", "A label such as Ir1 counts that element's sites, in the structure's order.", "The values with spin–orbit coupling rest on a further run, with no atom moved and the spins started along c. All the others leave it out.", "Plain r²SCAN's moments in the antiferromagnetic metals that we tested were about right where the measured ones are large, but 1 to 2 μB too high where those are about 2 μB or less. Plain r²SCAN also gives moments, small or large, to many metals that have no magnetic order."], "caution": "Some of these results are doubtful; see the notes after them.", "structure": {"cell": {"a": 2.69, "b": 3.732, "c": 5.283}, "sites": [["Ni", "1a", 0, 0, 0], ["Rh", "1d", 0.5, 0.5, 0.2446], ["Ir", "1a", 0, 0, 0.5045], ["Ir", "1d", 0.5, 0.5, 0.756]], "relaxed_in": "r²SCAN", "starting_structure": "a calculated one from the Alexandria database"}, "values": {"magnetic_order": "antiferromagnetic", "kind_of_order_is_decided_in_this_method": false, "net_moment_μB_per_formula_unit": 0.0, "site_moments_μB": {"Ni": [0.43, -0.43], "Ir1": [0.17, -0.17]}, "with_spin_orbit": {"sizes_of_spin_moments_μB": {"Ni": 0.3}}, "without_it_on_the_same_k_points": {"sizes_of_spin_moments_μB": {"Ni": 0.38}}, "list_of_orders": [{"order": "the ground state's order (spins opposed in all of the Ni–Ni pairs at 2.69 Å and none at 5.28 Å)", "energy_meV_per_magnetic_atom": -3.8}, {"order": "spins opposed in none of the Ni–Ni pairs at 2.69 Å and all at 5.28 Å (no moment on Ir)", "energy_meV_per_magnetic_atom": -1.0}, {"order": "parallel spins (no moment on Ir)", "energy_meV_per_magnetic_atom": -0.8}, {"order": "no moments", "energy_meV_per_magnetic_atom": 0}]}, "ground_state": {"method": "r²SCAN", "program": "dft", "energy_above_hull_meV_per_atom": 28}, "notes_on_the_results": {"notes": ["By their coarse meshes of k-points, the list's energies can be several meV off.", "The magnetic order is undecided, since the lowest states are too close to rank with confidence. One of them has a net moment of 0.6 μB per formula unit, and the values are for another. Spins are opposed in all of the Ni–Ni pairs at 2.69 Å and in none at 3.73 Å. The spins form alternating (100) layers, 2.7 Å apart. DFT often gives a metal weak moments that the real one lacks, so this one's may not be real.", "This is the lowest state found from 12 collinear starts. The list's distances and energies, per Ni, are from rougher runs with fewer k-points, on the structure relaxed from parallel spins. With the two compared states relaxed and with the full k-points, this state lies 1.5 meV per Ni below parallel spins."]}}